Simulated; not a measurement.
{"step": "Ru(PF3)* → Ru* + PF3*", "face": "RuAl(110)", "about": "Part of a network of reactions for the thermal atomic layer deposition of RuAl on itself. The slab was cut from the crystal at rev-vdW-DF2's lattice (a = 2.993 Å), and is 6.3 Å thick, with its lowest 50% of atoms held and Al and Ru outermost. In rev-vdW-DF2 its surface energy is 42% above that of the lowest face that was tried, (100), at chemical potentials midway between those of the film's equilibria with its two neighbouring solids. In rev-vdW-DF2's tests of this slab with Cl, CO and an adatom, a finer k-mesh than the energies' moved an energy of adsorption by up to 0.007 eV (0.4%), a wider cell (where the site was the same) by 0.01 eV (0.6%), and more held layers by 0.05 eV (2.7%), where the percentages are of those energies' mean size. The clean slab has no moment in rev-vdW-DF2, but r²SCAN+rVV10 has a magnetic state that is 1 meV an atom lower, which isn't used.", "method": "Plane-wave PAW DFT in our DFT code. rev-vdW-DF2 made the structures and vibrations, from starts that learned potentials proposed, and r²SCAN+rVV10, optB88-vdW and RPBE are single points on those structures. optB88-vdW is close kin to rev-vdW-DF2, so their agreement shows little, and RPBE has no dispersion, so it binds large fragments too weakly. A star marks what is adsorbed. Each fragment is alone in its cell on a clean face, where a film that grows is crowded and rough. Energies are electronic, with no zero-point energy unless they say so. The slab is Al32Ru32, with its lowest 32 atoms held, in a cell of 1.01 nm² by 25 Å, with a dipole correction. Its k-mesh is 2×2 shifted for structures and 3×3 for energies, which are extrapolated from a Gaussian smearing of 0.2 eV. Each energy had a search for lower electronic states. rev-vdW-DF2's also tested for a magnet, and the other methods have spin only where it found one. Wavenumbers are with the slab held still, so by the reduced mass the stretch of a bond to one of its atoms is too low, by up to about half where that atom is much the lighter. Reactants and products are each at their lowest found, and apart, from runs that aren't among those timed here. Atoms count as bonded within 1.22 times the sum of their covalent radii plus 0.1 Å, and hollows of different stacking aren't told apart.", "search": "The learned potential PET-MAD began 18 scans and 40 guesses with the bonds half made, and refined the lowest, which it also tried at 24 other places. Another learned potential climbed from 32 copies of the lowest tops. DFT tried 2 of the lowest paths, and a lower one may exist. Moves between sites and conformers are taken to be faster than the step. One calculator jumped between all these structures, which is the likely cause of any warning on its trajectory's energy.", "known_errors": ["Against 15 barriers of small molecules on Ru, Rh, Ir and NiAl, derived from measurements (three are those of functionals that match molecular beams, one of them RPBE), the mean absolute error was 0.41 eV (46% of the mean size) in rev-vdW-DF2, 0.50 (55%) in r²SCAN+rVV10, 0.35 (39%) in optB88-vdW and 0.16 (18%) in RPBE. On average rev-vdW-DF2 put the 7 from the gas 0.56 eV (77%) too low, the 5 splittings on the surface 0.29 eV (31%) too low and the 3 recombinations 0.28 eV (22%) too high. In rev-vdW-DF2, 29 differences between them of over 0.2 eV (0.87 on average) were 58% off, and 86% had the right sign. So rev-vdW-DF2 missed our pass mark (0.2 eV and 25%, with differences under 50% off and 85% right in sign). RPBE met it. Trends between faces are barely tested. No measured case had a halogen, a precursor or a large ligand, or was on Mo or a silicide.", "In all 26 whole reactions that were checked against tabulated enthalpies (of metal halides, carbonyls and RuO₄), all four methods put the way from the gaseous precursor to the film too far uphill, by a mean 1.6 to 1.9 eV a molecule (47% to 57% of the mean size). Their spread doesn't show this error, and how it's shared among the steps is unknown.", "A random 162 steps were searched again on PET-MAD alone, about three times as hard and from another seed. In rev-vdW-DF2 its top was over 0.1 eV lower (about 14% of a typical barrier) in 24, and that much higher in 11. Only 10 of the lower ones were converged saddles that lead to the products, and those were at most 0.5 eV lower.", "As a test of the program alone, VASP made r²SCAN+rVV10 single points on the same structures for 1099 steps of smaller fragments without spin. Its barriers differed from our DFT code's by a mean 0.004 eV (0.6% of their mean size), and by at most 0.03."], "outcome": "The top is a saddle that was converged on DFT's forces, with a negative curvature along its mode. DFT relaxations from its two sides gave the structures before and after it. Those could stop at 0.05 eV/Å, so either may be a shelf and no true minimum.", "top_above_the_reactants_eV": {"rev-vdW-DF2": 0.29, "r²SCAN+rVV10": 0.16, "optB88-vdW": 0.29, "RPBE": 0.35, "range": "0.19 eV, 70% of their mean size (0.13 eV without RPBE)"}, "reaction_energy_eV": {"rev-vdW-DF2": -0.58, "r²SCAN+rVV10": -0.65, "optB88-vdW": -0.55, "RPBE": -0.46, "range": "0.19 eV, 34% of their mean size (0.10 eV without RPBE)", "signs": "agree"}, "rates": {"about": "By transition-state theory, at kT/h over the highest in free energy of the top and the two sides, with no tunnelling, diffusion or count of equivalent paths. Where two fragments meet, a constant is per site, and is to be multiplied by both coverages. The adsorbate's atoms vibrate harmonically on a rigid slab, with imaginary modes and those under 50 cm⁻¹ raised to that, which understates the entropy of what is loosely bound.", "°C": [200, 300, 400], "forward": {"rev-vdW-DF2_zero_point_change_to_the_top_eV": -0.01, "rev-vdW-DF2_prefactor_over_the_top_at_300_°C_per_s": "1.3e+12", "log10_rate_constant_per_s": {"rev-vdW-DF2": [9.1, 9.6, 10.0], "r²SCAN+rVV10": [10.5, 10.8, 11.0], "optB88-vdW": [9.1, 9.6, 10.0], "RPBE": [8.5, 9.1, 9.6], "range": [2.0, 1.7, 1.4], "range_without_RPBE": [1.4, 1.2, 1.0]}}, "backward": {"rev-vdW-DF2_zero_point_change_to_the_top_eV": -0.01, "rev-vdW-DF2_prefactor_over_the_top_at_300_°C_per_s": "2.0e+12", "log10_rate_constant_per_s": {"rev-vdW-DF2": [3.1, 4.7, 5.9], "r²SCAN+rVV10": [3.8, 5.3, 6.3], "optB88-vdW": [3.5, 5.0, 6.1], "RPBE": [3.7, 5.3, 6.3], "range": [0.7, 0.6, 0.4], "range_without_RPBE": [0.7, 0.6, 0.4]}}}, "in_rev-vdW-DF2": {"apart": {"Ru(PF3)*": "Ru to 2 Al and 2 Ru", "Ru*": "Ru to 2 Al and 2 Ru", "PF3*": "P to 1 Ru"}, "along_the_path": {"before": {"eV_against_the_top_on_the_structures_mesh": -0.11, "parting_Ru1–P3_Å": 2.5, "bonded": "Ru to 1 Al and 2 Ru; P to 1 Ru"}, "top": {"eV_against_the_top_on_the_structures_mesh": 0.0, "parting_Ru1–P3_Å": 3.11, "bonded": "Ru to 2 Al and 2 Ru; P to 1 Ru"}, "after": {"eV_against_the_top_on_the_structures_mesh": -0.49, "parting_Ru1–P3_Å": 3.76, "bonded": "Ru to 2 Al and 2 Ru; P to 1 Ru"}}, "at_the_top": {"bonds_to_the_slab_Å": {"Ru1–Ru(s)": [2.28, 2.99], "Ru1–Al(s)": [2.33, 2.8], "P3–Ru(s)": [2.16]}, "own_bonds_Å": {"F2–P3": 1.59, "P3–F4": 1.59, "P3–F5": 1.66}, "bader_charge_e": -0.71, "bader_charges_e": {"Ru1": -0.49, "F2": -0.8, "P3": 2.18, "F4": -0.81, "F5": -0.79}, "work_function_eV": {"clean": 4.91, "with_it": 4.93}, "d_band_centre_of_the_bonded_atoms_when_clean_eV": -0.83, "largest_move_of_a_slab_atom_Å": 0.29, "wavenumbers_cm-1": "9i 22 39 71 135 177 194 211 217 333 350 485 633 784 795", "structure_Å": "Ru1 0.00 0.00 1.71; F2 -3.04 -2.58 3.14; P3 -2.79 -1.22 2.36; F4 -3.96 -0.41 3.07; F5 -1.63 -0.69 3.42; Al(s) 1.94 1.20 0.10; Al(s) 0.27 -1.39 -0.14; Ru(s) -0.65 1.32 -0.03; Ru(s) -2.34 -1.16 0.25"}}, "run_times": ["a search for a fragment's poses with the learned potential PET-MAD (69 atoms): 633 s on 16 vCPUs (Intel Xeon).", "a search for a step's saddles with the learned potential PET-MAD (69 atoms): 1,095 s on 16 vCPUs (AMD EPYC).", "rev-vdW-DF2 search for a saddle and its ends in our DFT code, with the learned potential PET-MAD choosing the steps, 3 runs (69 atoms): 292 to 9,546 s each on 16 vCPUs (AMD EPYC, Intel Xeon).", "rev-vdW-DF2 relaxation of a slab in our DFT code (64 atoms): 22 s on 16 vCPUs (AMD EPYC).", "rev-vdW-DF2 single point on a slab in our DFT code, with a search for lower electronic states, 3 runs (64 to 69 atoms): 15 to 935 s each on 16 vCPUs (AMD EPYC, Intel Xeon).", "r²SCAN+rVV10 single point on a slab in our DFT code, with a search for lower electronic states, 2 runs (64 to 69 atoms): 135 to 202 s each on 16 vCPUs (Intel Xeon).", "optB88-vdW single point on a slab in our DFT code, with a search for lower electronic states, 2 runs (64 to 69 atoms): 29 to 31 s each on 16 vCPUs (AMD EPYC).", "RPBE single point on a slab in our DFT code, with a search for lower electronic states, 2 runs (64 to 69 atoms): 24 s each on 16 vCPUs (AMD EPYC).", "searches for saddles and their ends with a learned potential, and not DFT (69 atoms): 21 s on one shared H100.", "rev-vdW-DF2 relaxation of a held top in our DFT code, with the learned potential PET-MAD choosing the steps (69 atoms): 270 s on 16 vCPUs (Intel Xeon).", "rev-vdW-DF2 force constants of an adsorbate by finite differences in our DFT code (69 atoms): 219 s on 16 vCPUs (AMD EPYC)."]}